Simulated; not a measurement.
{"formula": "FrPt(SO4)2", "space_group": "P-1", "property": "refractive index and optical absorption", "method": {"name": "r²SCAN by independent particles, moved to HSE06's gap, without excitons, local fields, phonons or spin–orbit coupling", "program": "dft", "known_error": "We have no test on magnets, and in our tests on 54 other crystals with direct gaps over 1.2 eV, it missed the refractive index measured below the gap by 3% on average."}, "notes": ["Spin–orbit coupling, which is left out, may change the gap and this spectrum.", "The onsets share the error of HSE06's gap. In our one test on a magnet of a 4d or 5d metal HSE06's gap was about 2 eV wider than the measured one, and in 44 magnetic insulators of 3d metals it missed by 0.7 eV on average.", "The remaining notes are on the crystal's structure and ground state.", "Nearly all the compounds of Fr from which the hull is built are copies of like elements' compounds, so a missing competing phase is likelier than usual.", "With spin–orbit coupling a gap in r²SCAN is usually too narrow, so it needn't be nearer the real one than the gap without.", "The magnetic orders were compared without spin–orbit coupling, which is strong on Pt, and can change which is lowest.", "r²SCAN can choose the wrong magnetic order, or give one to a crystal that really has none."], "caution": "Some of these results are doubtful; see the notes after them.", "values": {"refractive_index_at_long_wavelengths": 1.92, "electronic_permittivity": 3.71, "refractive_index_at_589_nm": 2.33, "refractive_index_at_589_nm_by_polarisation": {"at 51° from b": 1.86, "at 30° from a": 2.66, "at 15° from c": 2.39}, "birefringence_at_long_wavelengths": 0.419, "birefringence_at_589_nm": 0.8, "abbe_number": null, "onset_of_direct_absorption_at_1_per_μm_eV": 1.83, "onset_above_band_gap_eV": 0.09, "onset_of_direct_absorption_at_10_per_μm_eV": 2.07, "direct_absorption_at_589_nm_per_μm": 17, "efficiency_of_an_ideal_solar_cell_0.5_μm_thick_by_direct_absorption_percent": 24.7}, "structure": {"cell": {"a": 4.243, "b": 5.298, "c": 9.265, "alpha": 78.27, "beta": 90.01, "gamma": 76.4}, "sites": [["Fr", "1a", 0, 0, 0], ["Pt", "1g", 0, 0.5, 0.5], ["S", "2i", 0.4615, 0.6226, 0.7229], ["O", "2i", 0.2125, 0.7246, 0.5906], ["O", "2i", 0.2473, 0.5748, 0.3247], ["O", "2i", 0.3335, 0.4674, 0.8449], ["O", "2i", 0.4427, 0.1483, 0.2493]], "relaxed_in": "r²SCAN", "starting_structure": "a guess, made by putting other elements into another crystal's structure, with its cell estimated from like compounds, by learned potentials and a fit to DFT's volumes"}, "ground_state": {"method": "r²SCAN", "program": "dft", "energy_above_hull_meV_per_atom": 4, "magnetic_order": "antiferromagnetic"}, "notes_on_the_results": {"notes": ["Every transition is moved up by 1.17 eV, which makes the least direct gap 1.83 eV, as in HSE06. The band gap in HSE06 is 1.74 eV, and without phonons nothing is absorbed between the two.", "The transition across r²SCAN's least direct gap is forbidden or nearly so: its Kane energy 2|p|²/m is under 0.01 eV. No transition at that point up to 3.0 eV higher has a mean Kane energy of 1 eV.", "Some polarisation reaches 1 per μm at 1.83 eV, and each has done so by 4.26 eV. But they don't all reach it at once until 5.92 eV.", "Up to 9 eV, the mean ε₂, smoothed by 0.1 eV, has 7 peaks, of which the lowest in energy and the most prominent are 2.3 at 2.1 eV, 3.4 at 2.6 eV, 3.4 at 5.8 eV and 1.8 at 7.4 eV.", "Light of 589 nm lies above the direct gap, so the index there is the real part of a complex one, which we haven't tested and which can change fast with the wavelength. The mean index rises by 0.0620 from 656 to 486 nm, for an Abbe number of 20.6, which doesn't count, since the crystal absorbs at or near those wavelengths.", "The mean indices, the absorption, its onsets and the efficiency are from n and k averaged over the three principal polarisations, whose permittivities are the eigenvalues of the complex tensor. The electronic permittivity is the mean of those eigenvalues in the static limit, and so needn't be the mean index squared. At 589 nm the three polarisations have indices of 1.69, 2.39 and 2.92, and coefficients 4πk/λ of 0.27, 0.69 and 49 per μm. The principal polarisations aren't all linear here, so their indices differ from those of linear ones, which give the birefringence. The onsets that are given for single polarisations are for linear ones, which needn't be these. Where the polarisations differ much, a real film or powder can be far from their mean, depending on its grains' size and orientation.", "Sunlight (AM1.5G) offers 21.5 mA/cm² above the band gap of 1.74 eV, of which a film 500 nm thick on a mirror, with no reflection at its front, absorbs 18.7 by direct transitions. With only the radiative loss of a perfect absorber with that gap, a film's efficiency would be 24.7%. That is as uncertain as the absorption near the edge.", "The shift exceeds the gap that it corrects, so the strength of the absorption near the edge is uncertain. Where that absorption is strong, the index is uncertain too, even at long wavelengths. In a magnet one shift for all transitions is crude, and those within an ion's own shell, which colour many such crystals, are missing. If p, d or f levels of Pt form a band edge, spin–orbit coupling mixes them, which can brighten a weak or forbidden transition, though not one that parity forbids, and can shrink the spread between polarisations.", "HSE06 can hold up moments and open a false gap in a compound of a 4d or 5d metal that is really a metal, as many ruthenates and molybdates are.", "The remaining notes are on the crystal's structure and ground state.", "Without a U, the gap in r²SCAN of a compound with moments on an open d shell can be several times too narrow."]}, "run_times": {"this_property": ["HSE06 single point with band energies (24 atoms, 16 k-points, bands at 4 k-points, spin-polarised): 31 s on 32 vCPUs (Intel Xeon).", "r²SCAN single point with independent-particle optics, 2 runs (24 atoms, 120 k-points, spin-polarised): 1.8 min (1 k-point for the optics, 42 empty bands) and 38 min (91 empty bands, k·p interpolation between the k-points) on 16 vCPUs (Intel Xeon).", "Together these used 11 vCPU-hours."]}}